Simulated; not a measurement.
{"formula": "RbNdTe2", "space_group": "R-3m", "property": "band gap", "method": {"name": "HSE06, without phonons or spin–orbit coupling, but for the values that name the coupling", "program": "our DFT code", "known_error": "In our tests on six semiconductors with 4f electrons in the core, HSE06's gap was narrower than the measured one, mostly an edge of absorption, by 0.35 eV on average and by up to 0.6."}, "notes": ["Real 4f levels can lie within the gap, and absorb light below it.", "Coordinates of k are in the reciprocal axes of the conventional cell.", "The remaining notes are on the crystal's structure and ground state.", "Nd is calculated as trivalent, with its 4f electrons held in the core, so their moment and levels are left out. Its PAW file is pslibrary's, regenerated with an added f projector that was set by agreement with VASP.", "The ground state's values with spin–orbit coupling are our DFT code's without it, plus the changes that VASP finds in r²SCAN, since our DFT code can't add it with our PAW files that hold 4f electrons in the core."], "caution": "The crystal's structure or ground state is in some doubt; see the notes after the results.", "values": {"band_gap_eV": 1.91, "gap_type": "indirect", "valence_top_at": "Γ", "conduction_bottom_at": "zone-boundary point k = (0, 0.5, 1)", "least_direct_gap_eV": 2.69, "least_direct_gap_at": "zone-boundary point k = (0, 0.5, 1)", "band_gap_with_spin_orbit_eV": 1.62, "least_direct_gap_with_spin_orbit_eV": 2.48}, "structure": {"cell": {"a": 4.608, "c": 25.35}, "sites": [["Rb", "3a", 0, 0, 0], ["Nd", "3b", 0, 0, 0.5], ["Te", "6c", 0, 0, 0.2361]], "relaxed_in": "r²SCAN+rVV10", "starting_structure": "a measured one from the Crystallography Open Database"}, "ground_state": {"method": "r²SCAN+rVV10", "program": "our DFT code", "energy_above_hull_meV_per_atom": 0, "band_gap_eV": 1.54, "band_gap_with_spin_orbit_eV": 1.25, "magnetic_order_without_4f_moments": "none"}, "notes_on_the_results": {"notes": ["The gap with spin–orbit coupling is HSE06's, less the 0.29 eV that the coupling takes from the gap in VASP's r²SCAN on this structure. That is only an estimate, and may be too wide, since VASP's band edges weren't searched for. The least direct gap with it is estimated in the same way. The coupling can't be added in our DFT code, since our PAW files with 4f electrons in the core are only scalar-relativistic.", "The remaining notes are on the crystal's structure and ground state.", "The ground state's band edges weren't searched for again with spin–orbit coupling, so its gap with that may be too wide."]}, "run_times": {"this_property": ["Our DFT code, HSE06 single point with band energies (4 atoms, 64 k-points, bands at 2 k-points): 43 s on 16 vCPUs (AMD EPYC)."]}}